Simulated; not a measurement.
{"material": "amorphous SiO₂/largely crystalline HfO₂ with an oxide layer of 50% B and 50% Zr", "family": "dipole layers between amorphous silica and largely crystalline hafnia", "design": {"dopant": "B", "codopant": "Zr", "share": 50}, "added_cations_1e14_per_cm2": {"B": 3.63, "Zr": 3.63}, "method": "Learned potentials made this structure. NEP89 quenched the two films, and PET-MAD relaxed them, and then, with every mass set to 25 u, melted the middle of the stack at 5000 K, held it at 3200 K for 4.5 ps, cooled it to 1400 K in 9 ps and then to 100 K, and relaxed it. r²SCAN at 500 eV (PAW, Γ point, dipole correction) then relaxed it for up to 12 steps, towards 0.12 eV/Å. Atoms tagged 0 stayed where the potentials put them, and those tagged 2 moved as one body. The undoped stacks' and crystalline oxides' values were calculated beforehand in the DFT code, with the same PAW files. A threshold shift is the vacuum step of a blank, which is the same stack with a layer of HfO₂, less this stack's.", "check_against_measurements": "This method missed its check: for six elements, differences between mean shifts were 0.32 V off, where 0.25 was allowed and predicting no change gives 0.44. That supports a large change's direction, and not its size. The other quantities are unchecked. No measured shift was compared for B. No measured shift was compared for Zr.", "limits": "There is no silicon channel, gate metal or fixed charge, and the layer was put at the interface by hand. The potentials have no explicit long-range electrostatics. PET-MAD's energies favour large dipoles more than r²SCAN's do, so it probably exaggerates differences between layers. The slab's free faces can set its gap. The melt's height is fixed by an assumed volume for each oxide, which the added thickness mostly repeats.", "note": "This is one small glass. Its step scatters from glass to glass by 0.6 to 1.2 V, depending on the layer, so only the mean of many is a prediction. A state's shares are as the DFT code divides it among the atoms, and another division would give other shares.", "zero_of_the_shifts": "The blank only adds HfO₂ to HfO₂, which should shift nothing, yet its vacuum step lies 0.26 ± 0.05 V from that of the stack with no layer, for an unknown cause. So the zero of these shifts is unsure by about that much, and those from the blank were mostly more negative than the measured ones. This layer's mean shift is negative from the blank and positive from the stack with no layer, so the calculation doesn't show which way it moves a threshold.", "threshold_shift_of_all_cells_V": {"mean": -0.126, "standard_error": 0.064, "cells": 127, "mean_from_the_stack_with_no_layer": 0.138}, "r2SCAN": {"vacuum_step_hafnia_less_silica_eV": -1.9, "slab_gap_eV": 4.218, "highest_filled_state_shares": {"O": 0.94, "Si": 0.03, "Hf": 0.02, "B": 0.0, "Zr": 0.01}, "lowest_empty_state_shares": {"O": 0.39, "Si": 0.0, "Hf": 0.61, "B": 0.0, "Zr": 0.0}, "threshold_shift_V": -0.103, "largest_force_left_eV_per_angstrom": 0.111, "dopants": {"B": {"effective_coordination_number": 3.17, "oxygen_bond_angstrom": 1.395, "share_of_its_oxygens_on_Si": 0.17, "share_of_its_oxygens_on_Hf": 0.83}, "Zr": {"effective_coordination_number": 5.45, "oxygen_bond_angstrom": 2.098, "share_of_its_oxygens_on_Si": 0.18, "share_of_its_oxygens_on_Hf": 0.82}}, "Si_O_Si_bridges": 44, "oxygens_on_one_Si": 9, "O_O_bonds": 0}, "structure_from_the_learned_potentials": {"cell_angstrom": [10.5, 10.5, 30.0], "elements": "O O Si O Si Si Si O O O O Si O O O O O O O Si O Si O Si O Si Si O O Si O Si O O O O O Si O O Si O Si Si O O Si O O O O Si Si O O O Si O Si O O O O O O O O Si O Si Si O Hf O O Hf O Hf O O Hf O Hf O O O O O Hf Hf O O Hf O O O O Hf O O Hf O O O O O O O Hf Hf O O O O Hf O Hf O Hf Hf O O Hf Hf Hf O O Hf O O Hf O Hf O O O O Hf O Hf O O O O O O O B O O Zr O Zr O O Zr B B O Zr O B O O O O", "tags": "0111000110110110100101010110110110111100010001011111101100011000100111012211111112222121122112112121121111221221212222211222112122222111221121211111111111111111111111", "positions_angstrom": [[1.367, 3.552, 9.426], [0.035, 3.426, 11.793], [6.84, 4.935, 9.952], [5.818, 2.924, 12.702], [2.68, 0.043, 7.631], [1.785, 3.06, 7.93], [7.221, 2.867, 6.315], [0.355, 8.015, 14.692], [9.164, 10.266, 11.247], [1.906, 1.447, 7.863], [6.932, 8.744, 11.63], [3.636, 7.298, 12.341], [5.672, 4.278, 9.018], [9.583, 0.527, 15.415], [5.165, 7.22, 12.895], [3.459, 10.0, 8.977], [1.505, 0.28, 16.992], [0.466, 3.497, 7.005], [2.461, 7.602, 8.957], [2.785, 4.488, 12.732], [6.526, 1.433, 5.914], [1.392, 8.828, 13.786], [8.234, 2.994, 7.667], [7.59, 10.07, 10.927], [9.153, 5.465, 6.937], [6.476, 7.208, 11.93], [7.174, 2.48, 11.925], [6.089, 9.77, 7.148], [0.956, 1.178, 10.821], [2.732, 10.135, 16.063], [8.081, 5.749, 9.256], [0.275, 10.184, 11.047], [2.076, 10.079, 14.596], [5.876, 3.805, 6.528], [10.348, 2.511, 14.411], [0.851, 9.476, 12.384], [6.087, 6.151, 10.748], [1.241, 2.795, 10.896], [10.291, 7.312, 8.25], [7.688, 7.738, 7.725], [4.943, 3.433, 7.839], [5.773, 2.102, 17.587], [8.811, 6.591, 8.058], [9.366, 3.856, 6.785], [3.839, 0.305, 6.483], [3.731, 8.34, 11.098], [5.399, 0.698, 6.88], [2.615, 3.215, 11.71], [9.356, 4.859, 13.795], [7.722, 6.454, 12.601], [6.008, 9.354, 16.569], [0.001, 3.81, 13.382], [8.025, 5.741, 13.995], [5.242, 8.067, 8.938], [7.428, 3.704, 10.868], [1.441, 4.528, 13.64], [3.756, 8.474, 9.509], [8.5, 3.417, 5.395], [6.584, 8.789, 8.315], [5.393, 2.872, 15.367], [2.651, 7.863, 13.451], [1.533, 9.385, 7.335], [3.312, 3.668, 7.628], [7.314, 9.8, 9.364], [6.918, 1.007, 11.297], [0.505, 9.265, 9.727], [5.182, 1.82, 8.07], [8.63, 1.784, 14.561], [4.033, 4.414, 13.774], [5.479, 3.762, 14.02], [1.046, 8.33, 8.513], [8.372, 2.407, 13.027], [8.429, 9.688, 23.07], [4.931, 0.624, 24.597], [5.065, 9.639, 20.875], [2.96, 8.024, 20.518], [0.885, 5.919, 16.727], [4.684, 5.662, 19.053], [6.48, 0.729, 19.746], [8.609, 1.656, 20.475], [10.275, 2.888, 20.436], [10.176, 5.556, 22.789], [1.424, 4.437, 23.074], [3.179, 0.3, 22.786], [3.177, 5.548, 22.779], [3.046, 9.261, 18.888], [10.179, 0.305, 22.778], [5.072, 4.667, 17.31], [3.095, 2.91, 20.452], [6.678, 7.024, 24.171], [1.426, 0.622, 24.599], [7.342, 3.632, 18.797], [6.962, 3.897, 16.822], [1.424, 3.064, 24.548], [4.968, 4.139, 20.621], [8.487, 6.872, 20.73], [4.923, 3.066, 24.552], [8.498, 5.409, 19.198], [3.176, 3.022, 22.592], [10.256, 4.268, 18.966], [6.74, 2.727, 20.478], [8.426, 5.876, 24.605], [3.105, 8.646, 16.603], [1.409, 1.616, 20.65], [1.468, 4.119, 20.975], [3.018, 4.278, 18.812], [10.177, 8.279, 22.592], [6.677, 8.277, 22.588], [6.058, 0.77, 16.117], [10.178, 7.026, 24.177], [4.928, 5.874, 24.594], [7.004, 8.845, 18.713], [10.179, 3.029, 22.591], [8.259, 5.387, 17.165], [3.179, 7.021, 24.167], [3.178, 8.274, 22.583], [10.179, 1.772, 24.172], [6.679, 0.305, 22.781], [6.679, 1.77, 24.176], [1.53, 0.259, 19.163], [10.426, 1.661, 18.472], [8.429, 0.623, 24.598], [1.428, 9.688, 23.07], [3.178, 1.771, 24.176], [10.132, 8.069, 20.446], [6.722, 4.79, 14.479], [8.427, 8.318, 24.544], [6.678, 7.846, 20.506], [4.927, 8.316, 24.541], [8.43, 3.064, 24.546], [4.927, 4.433, 23.073], [6.679, 5.552, 22.782], [8.428, 4.44, 23.076], [1.488, 9.451, 20.946], [4.955, 7.887, 18.052], [10.257, 9.635, 19.152], [1.43, 8.316, 24.542], [4.929, 9.687, 23.07], [8.377, 2.774, 15.879], [0.372, 1.948, 16.494], [1.43, 5.875, 24.6], [8.338, 9.364, 20.9], [6.673, 3.026, 22.595], [1.329, 6.872, 20.448], [3.056, 5.846, 11.883], [9.234, 9.017, 16.715], [3.116, 1.698, 18.758], [8.905, 10.25, 16.385], [9.968, 6.918, 18.647], [7.996, 0.454, 17.187], [1.242, 5.641, 18.577], [1.995, 2.96, 16.374], [3.838, 2.857, 17.191], [6.603, 6.169, 19.29], [4.717, 7.018, 20.692], [9.836, 7.155, 16.233], [3.522, 8.242, 17.88], [5.369, 0.428, 20.484], [4.782, 1.587, 20.924], [8.44, 0.091, 19.192], [8.437, 4.137, 20.968], [6.028, 8.705, 17.726], [3.01, 6.93, 18.513], [8.275, 6.866, 15.072], [7.264, 0.823, 14.568], [3.945, 0.73, 16.106]]}, "structure_after_r2SCAN": {"cell_angstrom": [10.5, 10.5, 30.0], "elements": "O O Si O Si Si Si O O O O Si O O O O O O O Si O Si O Si O Si Si O O Si O Si O O O O O Si O O Si O Si Si O O Si O O O O Si Si O O O Si O Si O O O O O O O O Si O Si Si O Hf O O Hf O Hf O O Hf O Hf O O O O O Hf Hf O O Hf O O O O Hf O O Hf O O O O O O O Hf Hf O O O O Hf O Hf O Hf Hf O O Hf Hf Hf O O Hf O O Hf O Hf O O O O Hf O Hf O O O O O O O B O O Zr O Zr O O Zr B B O Zr O B O O O O", "tags": "0111000110110110100101010110110110111100010001011111101100011000100111012211111112222121122112112121121111221221212222211222112122222111221121211111111111111111111111", "positions_angstrom": [[1.367, 3.552, 9.426], [0.057, 3.484, 11.774], [6.831, 4.953, 9.946], [5.867, 2.97, 12.724], [2.68, 0.043, 7.631], [1.785, 3.06, 7.93], [7.221, 2.867, 6.315], [0.401, 8.183, 14.745], [9.168, 10.273, 11.234], [1.906, 1.447, 7.863], [6.901, 8.795, 11.621], [3.638, 7.354, 12.338], [5.672, 4.278, 9.018], [9.591, 0.688, 15.409], [5.172, 7.25, 12.877], [3.459, 10.0, 8.977], [1.535, 0.467, 16.954], [0.466, 3.497, 7.005], [2.461, 7.602, 8.957], [2.805, 4.553, 12.681], [6.526, 1.433, 5.914], [1.442, 8.934, 13.793], [8.234, 2.994, 7.667], [7.593, 10.1, 10.919], [9.153, 5.465, 6.937], [6.466, 7.252, 11.89], [7.202, 2.517, 11.919], [6.089, 9.77, 7.148], [0.952, 1.201, 10.822], [2.772, 10.333, 16.032], [8.081, 5.749, 9.256], [0.281, 10.202, 11.039], [2.147, 10.212, 14.552], [5.876, 3.805, 6.528], [10.373, 2.661, 14.414], [0.871, 9.521, 12.38], [6.064, 6.172, 10.726], [1.25, 2.814, 10.896], [10.291, 7.312, 8.25], [7.688, 7.738, 7.725], [4.943, 3.433, 7.839], [5.785, 2.355, 17.597], [8.811, 6.591, 8.058], [9.366, 3.856, 6.785], [3.839, 0.305, 6.483], [3.731, 8.397, 11.1], [5.399, 0.698, 6.88], [2.627, 3.252, 11.698], [9.384, 4.968, 13.729], [7.757, 6.52, 12.498], [6.034, 9.589, 16.583], [0.032, 3.917, 13.346], [8.066, 5.866, 13.915], [5.242, 8.067, 8.938], [7.434, 3.734, 10.857], [1.47, 4.629, 13.596], [3.756, 8.474, 9.509], [8.5, 3.417, 5.395], [6.584, 8.789, 8.315], [5.422, 3.077, 15.375], [2.67, 7.926, 13.462], [1.533, 9.385, 7.335], [3.312, 3.668, 7.628], [7.314, 9.8, 9.364], [6.941, 1.046, 11.291], [0.505, 9.265, 9.727], [5.182, 1.82, 8.07], [8.646, 1.928, 14.559], [4.066, 4.5, 13.7], [5.518, 3.889, 13.983], [1.046, 8.33, 8.513], [8.426, 2.461, 12.994], [8.475, 9.978, 23.05], [4.977, 0.913, 24.577], [5.104, 9.922, 20.86], [3.012, 8.304, 20.501], [0.879, 6.109, 16.759], [4.733, 5.937, 19.017], [6.534, 0.999, 19.739], [8.66, 1.927, 20.458], [10.324, 3.145, 20.425], [10.222, 5.846, 22.769], [1.47, 4.726, 23.054], [3.225, 0.59, 22.766], [3.223, 5.837, 22.759], [3.09, 9.523, 18.857], [10.225, 0.595, 22.758], [5.123, 4.927, 17.279], [3.144, 3.182, 20.431], [6.724, 7.313, 24.151], [1.472, 0.912, 24.578], [7.397, 3.892, 18.767], [6.996, 4.143, 16.8], [1.47, 3.354, 24.528], [5.019, 4.42, 20.597], [8.529, 7.138, 20.734], [4.969, 3.355, 24.532], [8.538, 5.676, 19.187], [3.222, 3.311, 22.572], [10.288, 4.53, 18.978], [6.791, 3.008, 20.455], [8.471, 6.165, 24.584], [3.159, 8.858, 16.585], [1.454, 1.891, 20.638], [1.522, 4.407, 20.944], [3.072, 4.535, 18.788], [10.223, 8.568, 22.571], [6.723, 8.566, 22.568], [6.074, 1.003, 16.136], [10.224, 7.316, 24.156], [4.974, 6.164, 24.573], [7.042, 9.102, 18.725], [10.225, 3.319, 22.57], [8.305, 5.654, 17.14], [3.224, 7.31, 24.147], [3.224, 8.563, 22.563], [10.225, 2.062, 24.152], [6.725, 0.594, 22.76], [6.724, 2.06, 24.156], [1.58, 0.522, 19.144], [10.486, 1.916, 18.449], [8.475, 0.912, 24.578], [1.474, 9.977, 23.05], [3.224, 2.06, 24.156], [10.168, 8.335, 20.43], [6.752, 4.938, 14.409], [8.473, 8.607, 24.524], [6.718, 8.098, 20.505], [4.973, 8.605, 24.521], [8.476, 3.354, 24.526], [4.973, 4.722, 23.053], [6.724, 5.841, 22.762], [8.474, 4.729, 23.056], [1.553, 9.744, 20.926], [4.996, 8.123, 18.072], [10.301, 9.898, 19.134], [1.476, 8.606, 24.522], [4.975, 9.976, 23.05], [8.362, 2.97, 15.84], [0.417, 2.129, 16.464], [1.476, 6.164, 24.58], [8.388, 9.633, 20.889], [6.719, 3.315, 22.575], [1.375, 7.16, 20.451], [3.054, 5.918, 11.839], [9.19, 9.182, 16.708], [3.146, 1.957, 18.745], [8.896, 10.423, 16.377], [10.006, 7.172, 18.659], [8.032, 0.678, 17.189], [1.285, 5.895, 18.603], [2.023, 3.153, 16.352], [3.868, 3.114, 17.175], [6.65, 6.439, 19.273], [4.757, 7.283, 20.682], [9.807, 7.317, 16.234], [3.56, 8.481, 17.871], [5.414, 0.707, 20.463], [4.822, 1.863, 20.9], [8.482, 0.353, 19.186], [8.461, 4.408, 20.949], [6.068, 8.947, 17.741], [3.036, 7.186, 18.5], [8.321, 7.015, 14.963], [7.268, 0.989, 14.589], [3.962, 0.948, 16.106]]}, "run_times": ["melt and quench of 2 cells with the learned potential PET-MAD, 64 runs (166 atoms): 2,030 to 6,661 s each on 4 vCPUs (AMD EPYC, Intel Xeon).", "r²SCAN relaxation, 127 runs (166 atoms): 93 to 760 s each on 16 vCPUs (AMD EPYC, Intel Xeon).", "HSE06 single point, 4 runs (166 atoms): 392 to 608 s each on 16 vCPUs (AMD EPYC)."]}